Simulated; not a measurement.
{"property": "core-level binding energies and their shifts (XPS)", "molecule": "InMe2Cl", "molecule_name": "chlorodimethylindium", "structure_from": "One conformer of a single free molecule, which r²SCAN+rVV10 in our DFT code relaxed from the learned potential OrbMol's. Some such vapours are largely dimers, and some of these compounds may never have been made.", "series": ["Core levels of compounds of In, as free molecules, changing the ligands", "Core levels of the compounds MMe2Cl, as free molecules, changing the central atom M"], "definition": "A binding energy is the energy that takes one electron out of that atom's core shell, with the other electrons relaxed and the nuclei held, as in the main line of an X-ray photoelectron spectrum (XPS). It counts from the vacuum level. A shift is this line less the other, so that a positive one is a higher binding energy. Its initial-state part is the change in the depth of the shell's Kohn–Sham level without a hole, and its final-state part is the rest, which is negative where the hole is better screened. Satellites, multiplets and vibrations are left out.", "method": "Plane-wave PAW DFT in VASP 6.6.1, in r²SCAN, HSE06, RPBE and PBEsol, all on that one structure, with a cutoff of 450 eV, real-space projectors, Gaussian smearing of 0.05 eV and a cube 16 Å wide, with the Coulomb kernel cut off. The PAW files are In_d, C, H and Cl_GW. Each energy is the difference of two self-consistent total energies, with and without the hole (ΔSCF). The hole is spherical and has no spin, and the rest of the core is frozen. The runs have no spin. The electron leaves the molecule. With a hole the bands' fillings are held, with few or no empty bands, so VASP's warnings of too few bands and of their order are expected. The energy is minimised until a step gains under 3 meV, or for at most 40 steps (twice, if those still gain over 30), in PBEsol from the ground state's orbitals, and then in each other functional from the last one's. That aims at the state which grows out of the ground state, though where the hole pulls an empty level down, electrons can drift into it. Charges are Bader's, from critic2, and count the hole's own. They're only a rough guide to a shift, since a hole makes its atom's basin swell, and the border between two atoms of one element moves easily.", "scale": "The calculation gives only differences, so each functional is made to match one measured line of each element, which no shift depends on: In 3d5/2 at 443.9 eV from the Fermi level in indium (as given by the X-Ray Data Booklet), with HSE06 made to match r²SCAN on InMe3 gas instead; C 1s at 290.84 eV in CH4 gas (as given by Wang and Chong, 2025); Cl 2p3/2 at 207.39 eV in HCl gas (as given by Beach, 1985). ", "known_errors": "Our lab check was on free molecules. r²SCAN missed 90 measured shifts between two gases or two atoms of one by 0.14 eV on average, or 7% of their mean size (HSE06 by 0.16 eV, RPBE by 0.21 eV and PBEsol by 0.17 eV), and by 0.8 at most, and had the right sign in 86 of the 86 of 0.2 eV or more. That met our own marks. It didn't cover all of this molecule's elements. The scale of In is set in a metallic crystal, and carries over to other materials less well. On such scales r²SCAN's binding energies of gases were off from measurements by -0.1 to +0.1 eV for Sn, -1.2 to -0.3 eV for Ti, -1.1 to -0.3 eV for Cr, +0.3 to +0.4 eV for Fe and +0.2 to +0.9 eV for Co (at most 0.3%), and no other element was tested. A distance between such a line and another element's has that error too, and shifts between like compounds should be surer. On the molecules by which we chose the PAW files, r²SCAN's shifts differed on average from those of all-electron PySCF, whose whole core relaxes, by 0.04 eV for In (2%; 3 molecules; 0.08 eV in the final-state part alone), 0.05 eV for C (1%; 10 molecules; 0.03 eV in the final-state part alone) and 0.09 eV for Cl (3%; 7 molecules; 0.03 eV in the final-state part alone). A line also depends on its structure: bonds 0.02 Å shorter moved one molecule's Hf 4f by 0.22 eV.", "second_code": "PySCF repeated the shifts on the same structures, also with a spherical hole that has no spin, but always in the line's own shell, and with the whole core relaxed. Its r²SCAN has all electrons, scalar relativity (X2C), and Dyall's triple-zeta basis, with its core functions on the hole's atom. That missed 84 of our check's measured shifts by 0.14 eV on average, or 7%, where VASP's r²SCAN missed them by 0.13.", "lines": [{"line": "In 3d5/2", "atom": "In1", "which_is": "In bonded to 2 C and Cl", "atoms_like_it_with_itself": 1, "bond_lengths_ang": {"C": [2.14, 2.14], "Cl": [2.38]}, "binding_energy_eV": {"r²SCAN": 451.48, "HSE06": 451.5, "RPBE": 451.33, "PBEsol": 451.44}, "shifts": [{"from": "free InMe3's In bonded to 3 C", "eV": {"r²SCAN": 0.99, "HSE06": 1.0, "RPBE": 0.94, "PBEsol": 0.94}, "initial-state_part_in_r²SCAN_eV": 0.95, "final-state_part_in_r²SCAN_eV": 0.04}], "that_shift_in_PySCF": {"eV": {"r²SCAN": 0.98}}, "in_r²SCAN": {"bader_charge_without_and_with_the_hole_e": [1.27, 1.65]}}, {"line": "C 1s", "atom": "C2", "which_is": "C bonded to 3 H and In", "atoms_like_it_with_itself": 2, "bond_lengths_ang": {"H": [1.09, 1.09, 1.09], "In": [2.14]}, "binding_energy_eV": {"r²SCAN": 290.08, "HSE06": 290.13, "RPBE": 290.05, "PBEsol": 290.19}, "shifts": [{"from": "free CH4's C bonded to 4 H", "eV": {"r²SCAN": -0.76, "HSE06": -0.71, "RPBE": -0.79, "PBEsol": -0.65}, "initial-state_part_in_r²SCAN_eV": 0.63, "final-state_part_in_r²SCAN_eV": -1.39}], "that_shift_in_PySCF": {"eV": {"r²SCAN": -0.76}}, "in_r²SCAN": {"bader_charge_without_and_with_the_hole_e": [-0.35, -1.19]}}, {"line": "Cl 2p3/2", "atom": "Cl3", "which_is": "Cl bonded to In", "atoms_like_it_with_itself": 1, "bond_lengths_ang": {"In": [2.38]}, "binding_energy_eV": {"r²SCAN": 204.24, "HSE06": 204.22, "RPBE": 204.2, "PBEsol": 204.31}, "shifts": [{"from": "free HCl's Cl bonded to H", "eV": {"r²SCAN": -3.15, "HSE06": -3.17, "RPBE": -3.19, "PBEsol": -3.08}, "initial-state_part_in_r²SCAN_eV": -1.71, "final-state_part_in_r²SCAN_eV": -1.44}], "that_shift_in_PySCF": {"eV": {"r²SCAN": -3.12}}, "in_r²SCAN": {"bader_charge_without_and_with_the_hole_e": [-0.66, 0.09]}}], "agreement_of_the_functionals": {"shifts_whose_sign_they_agree_on": 3, "shifts_whose_sign_they_disagree_on": 0, "their_mean_span": "0.11 eV, or 7% of the shifts' mean size"}, "structure": {"about": "In Å. The atoms with lines are numbered.", "atoms": ["In1 0.00 0.00 0.00", "C2 0.91 0.31 -1.91", "Cl3 -0.90 2.07 0.76", "C -0.39 -1.51 1.47", "H -1.46 -1.53 1.65", "H 0.11 -1.22 2.39", "H -0.04 -2.49 1.15", "H 0.17 0.74 -2.58", "H 1.72 1.02 -1.79", "H 1.30 -0.61 -2.34"]}, "run_times": ["a molecule's ground state and core hole in PySCF, in r²SCAN, 3 runs (10 atoms): 77 to 109 s each on 16 vCPUs (AMD EPYC)."]}